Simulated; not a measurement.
{"formula": "BSF", "space_group": "P2_1/m", "property": "relaxed structure and formation energy", "method": {"name": "r²SCAN+rVV10", "program": "dft", "known_error": "On crystals of molecules or chains in our tests, it missed measured formation enthalpies by 0.07 eV per atom and volumes by 3% on average; but in 131 F-rich crystals, r²SCAN+rVV10, mostly without a U, made every volume smaller than the measured one, by 6% on average. Its competing phases and elements may have used any of our builds. Put on one zero, their energies agreed within 0.13 meV per atom in nine of ten, but about one magnetic run in fifty ended in another state."}, "notes": ["A learned potential took the relaxation's first steps, and DFT finished it. No distortion of lower symmetry was looked for, except any that an order of spins or orbitals brings, so the crystal may be unstable against one.", "The hull is built from a list of measured and predicted phases of these elements, in the same method. Most of those were relaxed by a learned potential and then loosely by DFT, which in a few left the potential's cell as it was.", "The gap in r²SCAN+rVV10 is typically 20 to 30% too narrow, by our tests."], "values": {"formation_energy_eV_per_atom": -1.542, "energy_above_hull_meV_per_atom": 73, "cohesive_energy_eV_per_atom": 4.96, "band_gap_eV": 3.27, "gap_is_direct": false, "least_direct_gap_eV": 3.39, "density_g_per_cm3": 2.3, "volume_Å3_per_atom": 14.9, "magnetic_order": "none", "dimensions_of_bonding": 1, "is_polar": false, "nearest_neighbours_Å": {"B–F": 1.34, "B–S": 1.96}, "neighbours": {"B": "1 F at 1.34 Å and 3 S (2 at 1.96 and 1 at 2.01 Å)", "S": "3 B (2 at 1.96 and 1 at 2.01 Å)", "F": "1 B at 1.34 Å"}, "lowest_mixture_of_other_formulas": [{"formula": "B2S3", "space_group": "P2_1/c", "share_of_atoms": 0.556, "formation_energy_eV_per_atom": -0.479, "structure_is_from": "Alexandria"}, {"formula": "BF3", "space_group": "P2_1/c", "share_of_atoms": 0.444, "formation_energy_eV_per_atom": -3.015, "structure_is_from": "the Materials Project"}], "energy_above_that_mixture_meV_per_atom": 64}, "structure": {"cell": {"a": 4.895, "b": 3.068, "c": 5.971, "beta": 94.47}, "sites": [["B", "2e", 0.0291, 0.25, 0.3297], ["S", "2e", 0.2141, 0.25, 0.6422], ["F", "2e", 0.1891, 0.25, 0.1585]], "relaxed_in": "r²SCAN+rVV10", "before_relaxation": {"source": "a calculated one from the Alexandria database", "space_group": "P2_1/m", "cell": {"a": 5.315, "b": 3.082, "c": 6.284, "beta": 96.55}, "sites": [["B", "2e", 0.0353, 0.25, 0.3419], ["S", "2e", 0.1922, 0.25, 0.6478], ["F", "2e", 0.1929, 0.25, 0.1875]]}}, "notes_on_the_results": {"notes": ["Through its 3 S and 1 F, B shares edges with 2 B, and corners with 2 B (B–S–B 103°).", "The strongest bonds, judged by their lengths, form chains, and the shortest contact between those is F–F at 2.97 Å.", "The formation energy is relative to α-rhombohedral B, orthorhombic S₈ and F₂ molecules.", "The crystal lies 73 meV per atom above another structure of this formula, one from our own calculations in space group P3m1, whose strongest bonds, judged by their lengths, form layers. That structure has a formation energy of −1.615 eV per atom and 13.6 Å³ per atom, and is listed with 3 atoms in its primitive cell. On its own mesh of k-points, that structure's gap is 4.2 eV in r²SCAN+rVV10.", "No moments survive from a start with parallel spins.", "The band gap is indirect, from the zone-boundary point k = (0, 0, 0.5) to the zone-boundary point k = (0.5, 0, 0). The least direct gap lies at the zone-boundary point k = (0, 0, 0.5). Here k is in the reciprocal axes of the conventional cell."]}, "run_times": {"relaxation_and_ground_state": ["The learned potential PET-MAD, first guess at the structure, which DFT may not use (6 atoms): 14 s on 4 vCPUs (AMD EPYC).", "r²SCAN+rVV10 single point (6 atoms, 96 k-points, spin-polarised): 7 s on 4 vCPUs (AMD EPYC).", "r²SCAN+rVV10 relaxation (6 atoms, 96 k-points, 11 steps): 16 s on 4 vCPUs (AMD EPYC).", "r²SCAN+rVV10 relaxation (6 atoms, 420 k-points, 5 steps): 8 s on 16 vCPUs (AMD EPYC).", "r²SCAN+rVV10 single point with band energies, 2 runs (6 atoms, 96 k-points): 7 s (bands at 21 k-points) and 10 s (bands at 191 k-points) on 4 vCPUs (AMD EPYC).", "Together these used 5.7 vCPU-minutes."]}}